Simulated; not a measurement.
{"formula": "BN", "space_group": "P6_3mc", "property": "Bader charges", "method": {"name": "r²SCAN, with Bader's analysis of the density", "program": "our DFT code", "known_error": "In our tests on over 100 crystals, our DFT code's and VASP's mean charges of an element differed by 0.01 e in the median, and by about 0.3 e at most, in perchlorates, where our DFT code's match a calculation with all the electrons."}, "notes": ["A Bader charge is not an oxidation state: in a salt it's usually smaller, and in an alloy it also counts how the atoms share the space.", "Our own script averages the atoms' charges, and gives any maximum of the density on a bond between two like atoms of a non-metal or metalloid to those atoms.", "The remaining notes are on the crystal's structure and ground state.", "The gap in r²SCAN is typically 20 to 30% too narrow, by our tests."], "values": {"mean_charges_e": {"B": 2.26, "N": -2.26}, "mean_basin_volumes_Å3": {"B": 1.5, "N": 10.3}}, "structure": {"cell": {"a": 2.544, "c": 4.208}, "sites": [["B", "2b", "1/3", "2/3", 0], ["N", "2b", "1/3", "2/3", 0.3746]], "relaxed_in": "r²SCAN", "starting_structure": "a calculated one from the Materials Project"}, "ground_state": {"method": "r²SCAN", "program": "our DFT code", "energy_above_hull_meV_per_atom": 78, "magnetic_order": "none"}, "notes_on_the_results": {"notes": ["The remaining notes are on the crystal's structure and ground state.", "The crystal lies 78 meV per atom above another structure of this formula, a measured one (COD 9008997) in space group P6_3/mmc, whose strongest bonds, judged by their lengths, form layers."]}, "run_times": {"this_property": ["Our DFT code, r²SCAN single point with Bader charges (4 atoms, 2,025 k-points): 6 s on 4 vCPUs (AMD EPYC)."]}}